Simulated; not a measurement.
{"formula": "HoVO3", "space_group": "P2_1/c", "property": "band gap and magnetic moments under pressure", "method": {"name": "r²SCAN+U (U = 1 eV on V), from cells of slightly less and more volume with the shape and atoms relaxed, at 0 K", "program": "our DFT code", "known_error": "In our tests of r²SCAN on nine mostly stiff crystals without moments, the gap's dE/d ln V was on average 1.0 eV from the measured one and its dE/dP 7 meV per GPa, though a soft crystal's error per GPa can be many times that, and those tests say nothing of a magnet's slopes; none of those tests used our PAW files with 4f in the core."}, "notes": ["With 4f held in the core, the band edges are those of the other electrons, and the real crystal may have a 4f level between them.", "The remaining notes are on the crystal's structure and ground state.", "Ho is calculated as trivalent, with its 4f electrons held in the core, so their moment and levels are left out. Its PAW file is pslibrary's, regenerated with an added f projector that was set by agreement with VASP.", "In our tests on oxides, the gap in r²SCAN with a U missed measured ones by 0.5 eV on average, and was about as often too wide as too narrow.", "r²SCAN+U can choose the wrong magnetic order, or give one to a crystal that really has none.", "With a U, an order of the d orbitals can distort a crystal far more than it really does."], "caution": "Some of these results are doubtful; see the notes after them.", "structure": {"cell": {"a": 7.498, "b": 5.249, "c": 5.638, "beta": 90.06}, "sites": [["Ho", "4e", 0.2501, 0.0228, 0.4273], ["V", "2a", 0, 0, 0], ["V", "2b", 0.5, 0, 0], ["O", "4e", 0.0578, 0.1941, 0.6889], ["O", "4e", 0.2502, 0.6157, 0.541], ["O", "4e", 0.4402, 0.1837, 0.7005]], "relaxed_in": "r²SCAN+U (U = 1 eV on V)", "starting_structure": "a measured one from the Crystallography Open Database"}, "values": {"gap_slope_with_pressure_meV_per_GPa": -4.9, "gap_slope_with_log_volume_eV": 1.0, "least_direct_gap_slope_with_log_volume_eV": 0.76, "log_moment_slope_with_log_volume": 0.27, "hydrostatic_bulk_modulus_GPa": 203}, "ground_state": {"method": "r²SCAN+U", "program": "our DFT code", "energy_above_hull_meV_per_atom": 0, "band_gap_eV": 1.32, "magnetic_order_without_4f_moments": "antiferromagnetic"}, "notes_on_the_results": {"notes": ["With 2% less and more volume (steps of 0.02 in ln V), and the shape and atoms relaxed, in the same magnetic order, the pressure changes by +4.24 and −3.89 GPa, which is a bulk modulus of 203 GPa. Each 1% of volume changes a by 0.37%, b by 0.40% and c by 0.23%, and the angles too.", "The r²SCAN+U gap changes by −20 meV when squeezed and by +20 meV when stretched, so dE/d ln V is 1.00 eV and dE/dP is −4.9 meV per GPa.", "The least direct gap changes by −15 meV when squeezed and by +15 meV when stretched, so its dE/d ln V is 0.76 eV and its dE/dP is −3.7 meV per GPa.", "The integral of the spin density's size, which is 0.40 μB per atom, changes by −0.53% when squeezed and by +0.53% when stretched, so d ln m/d ln V is 0.27.", "A slope of under 1 eV in the volume is within the method's error, so even its sign is unsure.", "The remaining notes are on the crystal's structure and ground state.", "The crystal's structure is within 0.1 Å of space group Pnma.", "The crystal's relaxation began in space group Pnma with 20 atoms in the primitive cell, and didn't keep that symmetry."]}, "run_times": {"this_property": ["Our DFT code, r²SCAN+U relaxation in a fixed cell, 9 runs (20 atoms, 180 k-points, spin-polarised): from 51 s (2 steps) to 6.1 min (6 steps) on 16 vCPUs (Intel Xeon), summing to 27 min.", "Our DFT code, r²SCAN+U single point with band energies, 3 runs (20 atoms, 180 k-points, spin-polarised): from 42 s to 49 s (both of those: bands at 68 k-points) on 16 vCPUs (Intel Xeon), summing to 2.2 min.", "Together these used 7.9 vCPU-hours."]}}